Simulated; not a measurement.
{"formula": "Cs2Sr(TeO3)2", "space_group": "R-3m", "property": "relaxed structure and formation energy", "method": {"name": "r²SCAN", "program": "dft", "known_error": "On oxides and halides in our tests, it missed measured formation enthalpies by 0.07 eV per atom and volumes by 1% on average. Its competing phases and elements may have used any of our builds. Put on one zero, their energies agreed within 0.13 meV per atom in nine of ten, but about one magnetic run in fifty ended in another state."}, "notes": ["A learned potential took the relaxation's first steps, and DFT finished it. No distortion of lower symmetry was looked for, except any that an order of spins or orbitals brings, so the crystal may be unstable against one.", "The values with spin–orbit coupling rest on a further run, with no atom moved. All the others leave it out.", "The hull is built from a list of measured and predicted phases of these elements, in the same method. Most of those were relaxed by a learned potential and then loosely by DFT, which in a few left the potential's cell as it was.", "The formation energy is relative to bcc Cs, fcc Sr (ferromagnetic in r²SCAN, unlike the real metal; the moments lower that metal by about 8 meV per Sr atom), trigonal Te and O₂ molecules.", "Our list of phases has no other structure of this formula, so none was compared.", "The gap in r²SCAN is typically 20 to 30% too narrow, by our tests."], "structure": {"cell": {"a": 6.303, "c": 21.24}, "sites": [["Cs", "6c", 0, 0, 0.192], ["Sr", "3a", 0, 0, 0], ["Te", "6c", 0, 0, 0.3724], ["O", "18h", 0.1545, 0.8455, 0.5903]], "relaxed_in": "r²SCAN", "before_relaxation": {"source": "a calculated one, made by putting other elements into a structure from the Materials Project or the Crystallography Open Database and relaxing it with the learned potential PET-OMat", "space_group": "R-3m", "cell": {"a": 6.4, "c": 21.554}, "sites": [["Cs", "6c", 0, 0, 0.193], ["Sr", "3a", 0, 0, 0], ["Te", "6c", 0, 0, 0.372], ["O", "18h", 0.1545, 0.8455, 0.5911]]}}, "values": {"formation_energy_eV_per_atom": -1.831, "energy_above_hull_meV_per_atom": 8, "cohesive_energy_eV_per_atom": 4.08, "band_gap_eV": 4.03, "gap_is_direct": false, "least_direct_gap_eV": 4.14, "density_g_per_cm3": 4.8, "volume_Å3_per_atom": 22.14, "magnetic_order": "none", "formation_energy_with_spin_orbit_eV_per_atom": -1.822, "band_gap_with_spin_orbit_eV": 4.02, "least_direct_gap_with_spin_orbit_eV": 4.13, "dimensions_of_bonding": 3, "is_polar": false, "nearest_neighbours_Å": {"Te–O": 1.86, "Sr–O": 2.54, "Cs–O": 3.14}, "neighbours": {"Cs": "9 O (3 at 3.14 and 6 at 3.44 Å), 3 Cs at 3.79 Å and 1 Te at 3.83 Å [3 more Te at 4.24 Å]", "Sr": "6 O at 2.54 Å [SrO₆ octahedron, angles 84 to 96°]", "Te": "3 O at 1.86 Å and 1 Cs at 3.83 Å", "O": "1 Te at 1.86 Å, 1 Sr at 2.54 Å and 3 Cs (1 at 3.14 and 2 at 3.44 Å)"}, "lowest_mixture_of_other_formulas": [{"formula": "Cs2TeO3", "space_group": "P-3", "share_of_atoms": 0.545, "formation_energy_eV_per_atom": -1.616, "structure_is_by_analogy": true}, {"formula": "SrTeO3", "space_group": "P2_1/c", "share_of_atoms": 0.455, "formation_energy_eV_per_atom": -2.106, "structure_is_from": "the Materials Project"}], "energy_above_that_mixture_meV_per_atom": 8}, "notes_on_the_results": {"notes": ["Through its 6 O, Sr shares corners with 6 Te. Through its 3 O, Te shares corners with 3 Sr. That count leaves out Cs.", "No moments survive from a start with parallel spins.", "The band gap is indirect, from the zone-boundary point k = (0, 0, 1.5) to a point near k = (0.29, 0.29, 0). The least direct gap lies at a point near k = (0.32, 0.34, 0.52). Here k is in the reciprocal axes of the conventional cell."]}, "run_times": {"relaxation_and_ground_state": ["The learned potential PET-MAD, first guess at the structure, which DFT may not use (11 atoms): 15 s on 4 vCPUs (Intel Xeon).", "r²SCAN single point, 3 runs (11 atoms): from 5 s (25 k-points) to 26 s (196 k-points) on 4 vCPUs, summing to 47 s.", "r²SCAN relaxation (11 atoms, 50 k-points, 5 steps): 11 s on 4 vCPUs (AMD EPYC).", "r²SCAN single point with band energies, 3 runs (11 atoms, 50 k-points): from 8 s (bands at 37 k-points) to 23 s (bands at 49 k-points) on 4 vCPUs, summing to 47 s.", "r²SCAN+SOC single point with band energies (11 atoms, 25 k-points, bands at 12 k-points): 13 s on 16 vCPUs (Intel Xeon).", "Together these used 11 vCPU-minutes."]}}